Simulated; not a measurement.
{"formula": "GeS", "space_group": "Cmcm", "property": "Bader charges", "method": {"name": "r²SCAN+rVV10, with Bader's analysis of the density", "program": "our DFT code", "known_error": "In our tests on over 100 crystals, our DFT code's and VASP's mean charges of an element differed by 0.01 e in the median, and by about 0.3 e at most, in perchlorates, where our DFT code's match a calculation with all the electrons."}, "notes": ["A Bader charge is not an oxidation state: in a salt it's usually smaller, and in an alloy it also counts how the atoms share the space.", "Our own script averages the atoms' charges, and gives any maximum of the density on a bond between two like atoms of a non-metal or metalloid to those atoms."], "caution": "The crystal's structure or ground state is in some doubt; see the notes after the results.", "structure": {"cell": {"a": 3.854, "b": 10.839, "c": 3.841}, "sites": [["Ge", "4c", 0, 0.1351, 0.25], ["S", "4c", 0, 0.3523, 0.25]], "relaxed_in": "r²SCAN+rVV10", "starting_structure": "a calculated one from the Alexandria database"}, "values": {"mean_charges_e": {"Ge": 0.9, "S": -0.9}, "mean_basin_volumes_Å3": {"Ge": 17.1, "S": 23.0}}, "ground_state": {"method": "r²SCAN+rVV10", "program": "our DFT code", "energy_above_hull_meV_per_atom": 88, "magnetic_order": "none"}, "notes_on_the_results": {"notes": ["The remaining notes are on the crystal's structure and ground state.", "Another structure of this formula, a measured one (COD 2107064) in space group Pnma, lies 68 meV per atom below the crystal.", "At its size, the gap in r²SCAN+rVV10 is typically 20 to 40% too narrow, by our tests, and can be under half the real one."]}, "run_times": {"this_property": ["Our DFT code, r²SCAN+rVV10 single point with Bader charges (4 atoms, 480 k-points): 5 s on 4 vCPUs (AMD EPYC)."]}}